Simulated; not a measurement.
{"formula": "BiMn7O12", "space_group": "Cm", "property": "magnetic ground state among collinear orders", "method": {"name": "r²SCAN+U (U = 1.7 eV on Mn)", "program": "dft", "known_error": "On oxides and halides with a U in our tests, it told rightly whether a magnet has a net moment or is an antiferromagnet in 158 of 184, missed measured ordered moments by 0.3 μB on average, and gave an order to 10 of 11 that really have none. Its competing phases and elements may have used one too. Put on one zero, their energies agreed within 0.13 meV per atom in nine of ten, but about one magnetic run in fifty ended in another state."}, "notes": ["The moments are spins alone, and a site's is that within a sphere whose radius is about 0.4 of its atom's shortest bond.", "A label such as Mn1 counts that element's sites, in the structure's order.", "The values with spin–orbit coupling rest on a further run, with no atom moved and the spins started along c. All the others leave it out.", "The polarisation is averaged over about 0.1 eV."], "caution": "Some of these results are doubtful; see the notes after them.", "structure": {"cell": {"a": 10.579, "b": 7.436, "c": 7.509, "beta": 134.6}, "sites": [["Bi", "2a", -0.0001, 0, -0.0006], ["Mn", "2a", 0.0282, 0, 0.5034], ["Mn", "2a", 0.5295, 0, 0.0098], ["Mn", "2a", 0.5355, 0, 0.5174], ["Mn", "4b", 0.2769, 0.2421, 0.0112], ["Mn", "4b", 0.2831, 0.2492, 0.508], ["O", "2a", 0.201, 0, 0.8634], ["O", "2a", 0.2066, 0, 0.4933], ["O", "2a", 0.8466, 0, 0.5055], ["O", "2a", 0.8584, 0, 0.136], ["O", "4b", 0.0188, 0.3085, 0.1734], ["O", "4b", 0.0404, 0.3113, 0.8451], ["O", "4b", 0.2288, 0.3269, 0.6998], ["O", "4b", 0.3525, 0.1796, 0.3385]], "relaxed_in": "r²SCAN+U (U = 1.7 eV on Mn)", "starting_structure": "a calculated one from the Materials Project"}, "values": {"magnetic_order": "ferromagnetic", "kind_of_order_is_decided_in_this_method": false, "net_moment_μB_per_formula_unit": 28.0, "magnetisation_T": 1.55, "site_moments_μB": {"Mn1": 3.47, "Mn2": 3.44, "Mn3": 3.44, "Mn4": 3.4, "Mn5": 3.45, "O2": -0.03, "O4": -0.03}, "spin_polarisation_at_fermi_level_percent": 100, "whole_band_gap_of_the_insulating_spin_eV": 3.94, "with_spin_orbit": {"sizes_of_spin_moments_μB": {"Mn": 3.44}, "net_spin_moment_μB_per_formula_unit": 27.98}, "without_it_on_the_same_k_points": {"sizes_of_spin_moments_μB": {"Mn": 3.44}, "net_spin_moment_μB_per_formula_unit": 28.0}, "list_of_orders": [{"order": "parallel spins", "energy_meV_per_magnetic_atom": 0}, {"order": "spins opposed in all of the Mn3–Mn5 pairs at 3.21 Å, none of the Mn1–Mn5 pairs at 3.22 Å, none of the Mn2–Mn4 pairs at 3.24 Å, none of the Mn2–Mn5 pairs at 3.25 Å, none of the Mn4–Mn4 pairs at 3.61 Å, none of the Mn4–Mn5 pairs at 3.69 Å and none at 3.71 Å", "energy_meV_per_magnetic_atom": 18.8}, {"order": "spins opposed in none of the Mn3–Mn5 pairs at 3.21 Å, none of the Mn1–Mn5 pairs at 3.22 Å, all of the Mn2–Mn4 pairs at 3.24 Å, all of the Mn2–Mn5 pairs at 3.25 Å, none of the Mn4–Mn4 pairs at 3.61 Å, none of the Mn4–Mn5 pairs at 3.69 Å and none at 3.71 Å", "energy_meV_per_magnetic_atom": 18.9}, {"order": "spins opposed in none of the Mn3–Mn5 pairs at 3.21 Å, none of the Mn1–Mn5 pairs at 3.22 Å, half of the Mn2–Mn4 pairs at 3.24 Å, none of the Mn2–Mn5 pairs at 3.25 Å, all of the Mn4–Mn4 pairs at 3.61 Å, half of the Mn4–Mn5 pairs at 3.69 Å and half at 3.71 Å", "energy_meV_per_magnetic_atom": 62}]}, "measured": ["The measured magnetic order is antiferromagnetic, in a modulated E-type pattern on the B sites, at 1.5 K, by neutron diffraction, on a powder (Gauzzi et al., arXiv:1106.4455, 2011).", "A real order can be non-collinear, or repeat over a longer distance than any of the few arrangements that are calculated."], "ground_state": {"method": "r²SCAN+U", "program": "dft", "energy_above_hull_meV_per_atom": 32}, "notes_on_the_results": {"notes": ["By their coarse meshes of k-points, the list's energies can be several meV off.", "The pairs that O bridges at over 140° are Mn–O–Mn at 3.84 Å (140°).", "This is the lowest state found from 43 collinear starts. The list's distances and energies, per Mn, are from rougher runs with fewer k-points, on the structure relaxed from parallel spins. The list leaves out further states, from +19.8 up.", "The electrons with a U may settle in several states, and this is the lowest that a search found in this cell.", "It is a half-metal, with its gap in the minority spin.", "The crystal comes out as a metal with its U, which suits insulators: a U favours moments, and an order of charges or orbitals that would open a gap can be missed."]}}